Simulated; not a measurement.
{"material": "amorphous SiO₂/largely crystalline HfO₂ with an oxide layer of 75% Rb and 25% Y", "family": "dipole layers between amorphous silica and largely crystalline hafnia", "design": {"dopant": "Rb", "codopant": "Y", "share": 25}, "added_cations_1e14_per_cm2": {"Rb": 5.44, "Y": 1.81}, "method": "Learned potentials made this structure. NEP89 quenched the two films, and PET-MAD relaxed them, and then, with every mass set to 25 u, melted the middle of the stack at 5000 K, held it at 3200 K for 4.5 ps, cooled it to 1400 K in 9 ps and then to 100 K, and relaxed it. r²SCAN at 500 eV (PAW, Γ point, dipole correction) then relaxed it for up to 12 steps, towards 0.12 eV/Å. Atoms tagged 0 stayed where the potentials put them, and those tagged 2 moved as one body. The undoped stacks' and crystalline oxides' values were calculated beforehand in the DFT code, with the same PAW files. A threshold shift is the vacuum step of a blank, which is the same stack with a layer of HfO₂, less this stack's.", "check_against_measurements": "This method missed its check: for six elements, differences between mean shifts were 0.32 V off, where 0.25 was allowed and predicting no change gives 0.44. That supports a large change's direction, and not its size. The other quantities are unchecked. No measured shift was compared for Rb. Measured with Y alone, in other stacks: −0.14 V for 0.1 nm of its oxide, and −0.22 V for 0.7 nm (Zheng et al., IEEE Transactions on Electron Devices, 2022).", "limits": "There is no silicon channel, gate metal or fixed charge, and the layer was put at the interface by hand. The potentials have no explicit long-range electrostatics. PET-MAD's energies favour large dipoles more than r²SCAN's do, so it probably exaggerates differences between layers. The slab's free faces can set its gap. The melt's height is fixed by an assumed volume for each oxide, which the added thickness mostly repeats.", "note": "This is one small glass. Its step scatters from glass to glass by 0.6 to 1.2 V, depending on the layer, so only the mean of many is a prediction. A state's shares are as the DFT code divides it among the atoms, and another division would give other shares.", "zero_of_the_shifts": "The blank only adds HfO₂ to HfO₂, which should shift nothing, yet its vacuum step lies 0.26 ± 0.05 V from that of the stack with no layer, for an unknown cause. So the zero of these shifts is unsure by about that much, and those from the blank were mostly more negative than the measured ones.", "threshold_shift_of_all_cells_V": {"mean": -1.668, "standard_error": 0.107, "cells": 122, "mean_from_the_stack_with_no_layer": -1.406}, "r2SCAN": {"vacuum_step_hafnia_less_silica_eV": 0.01, "slab_gap_eV": 4.056, "highest_filled_state_shares": {"O": 0.93, "Si": 0.06, "Hf": 0.0, "Rb": 0.01, "Y": 0.0}, "lowest_empty_state_shares": {"O": 0.68, "Si": 0.19, "Hf": 0.01, "Rb": 0.13, "Y": 0.0}, "threshold_shift_V": -1.787, "largest_force_left_eV_per_angstrom": 0.063, "dopants": {"Rb": {"effective_coordination_number": 6.1, "oxygen_bond_angstrom": 2.938, "share_of_its_oxygens_on_Si": 0.79, "share_of_its_oxygens_on_Hf": 0.32}, "Y": {"effective_coordination_number": 5.13, "oxygen_bond_angstrom": 2.24, "share_of_its_oxygens_on_Si": 0.3, "share_of_its_oxygens_on_Hf": 0.7}}, "Si_O_Si_bridges": 42, "oxygens_on_one_Si": 12, "O_O_bonds": 0}, "structure_from_the_learned_potentials": {"cell_angstrom": [10.5, 10.5, 30.0], "elements": "O O Si O Si Si Si O O O O Si O O O O O O O Si O Si O Si O Si Si O O Si O Si O O O O O Si O O Si O Si Si O O Si O O O O Si Si O O O Si O Si O O O O O O O O Si O Si Si O O O O O Hf O O Hf Hf Hf O O Hf O O O O O Hf O O Hf Hf Hf Hf O O O O O Hf O Hf O O O Hf O O O O O O O Hf Hf Hf Hf Hf O Hf Hf O O O O O O Hf O O Hf O O O Hf O O Hf O O O Rb O Rb Y O Rb O Rb O O Y Rb O Rb", "tags": "10101110010010010110101010010010010000111011101000000100111001110110001011212111111121122221121212111121122121122222111111212111111121111221111111111111111111", "positions_angstrom": [[3.38, 1.428, 10.247], [4.858, 1.587, 7.796], [4.895, 6.648, 9.701], [4.294, 5.002, 6.874], [10.394, 2.964, 12.004], [2.947, 2.154, 11.709], [0.096, 3.226, 14.909], [9.667, 4.363, 6.278], [8.791, 8.791, 8.422], [1.419, 2.693, 11.498], [9.619, 6.216, 7.942], [8.195, 3.984, 6.899], [3.943, 5.596, 10.467], [8.882, 0.385, 5.327], [7.023, 5.058, 6.543], [9.656, 3.767, 10.785], [2.601, 3.229, 6.062], [2.964, 1.062, 12.929], [7.592, 2.218, 10.666], [2.325, 1.642, 6.163], [2.806, 5.735, 12.852], [7.65, 1.052, 6.173], [1.415, 2.323, 14.624], [9.894, 7.629, 8.678], [7.007, 6.997, 16.107], [5.708, 5.776, 7.131], [1.197, 8.036, 6.402], [7.882, 6.529, 12.67], [0.794, 8.129, 8.0], [0.125, 5.529, 6.848], [4.671, 8.13, 15.831], [8.999, 10.402, 8.428], [2.305, 1.253, 7.766], [5.49, 5.374, 12.601], [0.942, 1.291, 5.421], [7.701, 0.554, 7.725], [5.988, 5.991, 8.718], [3.509, 1.893, 8.673], [7.73, 10.356, 12.18], [5.864, 7.253, 10.861], [3.977, 5.053, 12.069], [0.524, 9.231, 5.55], [6.264, 8.37, 15.635], [2.321, 0.969, 14.512], [6.936, 1.031, 14.427], [8.339, 3.732, 8.496], [7.574, 10.181, 13.834], [3.242, 3.494, 8.683], [4.696, 9.592, 7.239], [5.389, 7.23, 6.469], [7.774, 2.646, 6.12], [4.857, 0.524, 6.538], [4.173, 8.086, 7.147], [7.217, 4.851, 10.702], [3.883, 7.493, 8.64], [3.593, 0.827, 5.554], [8.142, 3.686, 10.132], [1.508, 10.102, 14.666], [6.741, 6.073, 11.743], [1.544, 5.079, 7.508], [6.196, 0.616, 5.64], [9.684, 1.526, 12.177], [3.906, 3.403, 11.968], [10.212, 7.528, 10.218], [0.556, 6.672, 5.782], [9.214, 0.34, 9.958], [10.27, 3.815, 13.366], [10.387, 0.167, 5.907], [2.803, 8.039, 6.286], [2.924, 4.26, 7.278], [8.456, 0.965, 11.271], [10.269, 0.291, 7.518], [5.086, 2.736, 21.325], [8.534, 1.084, 21.803], [6.136, 4.514, 22.849], [10.242, 6.386, 19.214], [1.861, 6.261, 23.826], [5.101, 6.261, 21.394], [7.576, 3.014, 20.079], [1.723, 6.244, 20.061], [6.455, 9.529, 18.546], [3.173, 0.996, 17.759], [3.37, 1.098, 15.742], [8.257, 8.194, 18.312], [9.546, 1.012, 23.604], [1.901, 9.672, 17.986], [2.638, 9.743, 21.972], [6.134, 1.014, 22.856], [8.332, 2.762, 23.95], [3.191, 8.012, 23.787], [7.024, 6.267, 22.231], [3.12, 7.983, 19.996], [9.396, 0.553, 17.535], [1.861, 9.758, 23.83], [4.136, 7.995, 21.937], [7.024, 2.763, 22.231], [8.884, 1.019, 19.539], [8.33, 6.256, 23.946], [0.473, 4.522, 15.8], [7.61, 9.73, 20.262], [7.118, 1.035, 18.426], [10.213, 9.999, 19.874], [9.548, 4.513, 23.591], [10.135, 2.575, 19.665], [6.219, 3.035, 18.453], [3.187, 1.01, 23.777], [0.11, 2.754, 22.888], [5.642, 7.682, 18.602], [7.024, 9.764, 22.234], [8.538, 4.495, 21.88], [2.658, 6.28, 21.982], [8.33, 9.758, 23.957], [0.109, 6.26, 22.89], [0.108, 9.758, 22.899], [6.134, 8.014, 22.858], [0.821, 4.507, 24.664], [4.103, 4.513, 21.901], [4.073, 1.018, 21.925], [7.875, 1.214, 16.229], [9.19, 4.513, 19.914], [0.11, 5.92, 17.19], [2.644, 0.972, 20.091], [9.546, 8.012, 23.6], [7.125, 6.386, 18.052], [3.189, 4.514, 23.776], [10.438, 7.503, 16.183], [4.53, 10.032, 18.283], [0.717, 7.936, 20.761], [1.866, 2.521, 18.04], [3.076, 4.531, 20.075], [1.74, 2.93, 19.948], [5.075, 9.778, 21.333], [0.821, 1.012, 24.673], [9.251, 8.088, 20.03], [6.824, 2.828, 16.611], [8.758, 4.978, 17.882], [8.495, 8.01, 21.906], [1.86, 2.759, 23.824], [0.82, 8.007, 24.671], [7.794, 6.233, 20.195], [1.71, 9.586, 20.066], [2.001, 6.274, 17.978], [9.348, 2.406, 15.446], [2.626, 2.734, 21.959], [1.358, 9.744, 10.386], [6.792, 9.67, 16.544], [7.411, 4.56, 14.61], [0.007, 9.647, 16.234], [5.806, 4.939, 18.189], [10.318, 7.121, 13.214], [0.62, 4.586, 20.6], [3.468, 4.202, 16.158], [8.927, 9.999, 14.734], [6.587, 8.881, 14.095], [3.63, 8.033, 17.754], [1.271, 5.437, 10.334], [4.466, 2.31, 18.379], [3.882, 8.396, 13.257]]}, "structure_after_r2SCAN": {"cell_angstrom": [10.5, 10.5, 30.0], "elements": "O O Si O Si Si Si O O O O Si O O O O O O O Si O Si O Si O Si Si O O Si O Si O O O O O Si O O Si O Si Si O O Si O O O O Si Si O O O Si O Si O O O O O O O O Si O Si Si O O O O O Hf O O Hf Hf Hf O O Hf O O O O O Hf O O Hf Hf Hf Hf O O O O O Hf O Hf O O O Hf O O O O O O O Hf Hf Hf Hf Hf O Hf Hf O O O O O O Hf O O Hf O O O Hf O O Hf O O O Rb O Rb Y O Rb O Rb O O Y Rb O Rb", "tags": "10101110010010010110101010010010010000111011101000000100111001110110001011212111111121122221121212111121122121122222111111212111111121111221111111111111111111", "positions_angstrom": [[3.446, 1.43, 10.231], [4.858, 1.587, 7.796], [4.915, 6.682, 9.69], [4.294, 5.002, 6.874], [10.482, 3.044, 11.894], [3.018, 2.22, 11.649], [0.186, 3.377, 14.751], [9.667, 4.363, 6.278], [8.791, 8.791, 8.422], [1.497, 2.758, 11.376], [9.619, 6.216, 7.942], [8.195, 3.984, 6.899], [3.987, 5.628, 10.465], [8.882, 0.385, 5.327], [7.023, 5.058, 6.543], [9.734, 3.827, 10.676], [2.601, 3.229, 6.062], [3.015, 1.109, 12.829], [7.62, 2.333, 10.679], [2.325, 1.642, 6.163], [2.898, 5.793, 12.862], [7.65, 1.052, 6.173], [1.474, 2.435, 14.454], [9.894, 7.629, 8.678], [7.09, 7.196, 15.903], [5.708, 5.776, 7.131], [1.197, 8.036, 6.402], [7.925, 6.722, 12.604], [0.794, 8.129, 8.0], [0.125, 5.529, 6.848], [4.715, 8.283, 15.619], [8.999, 10.402, 8.428], [2.305, 1.253, 7.766], [5.575, 5.444, 12.553], [0.942, 1.291, 5.421], [7.701, 0.554, 7.725], [5.988, 5.991, 8.718], [3.509, 1.893, 8.673], [7.791, 10.412, 12.038], [5.883, 7.338, 10.814], [4.055, 5.107, 12.065], [0.524, 9.231, 5.55], [6.303, 8.542, 15.455], [2.36, 1.068, 14.39], [7.012, 1.185, 14.209], [8.339, 3.732, 8.496], [7.623, 10.296, 13.683], [3.242, 3.494, 8.683], [4.696, 9.592, 7.239], [5.389, 7.23, 6.469], [7.774, 2.646, 6.12], [4.857, 0.524, 6.538], [4.173, 8.086, 7.147], [7.316, 4.982, 10.674], [3.883, 7.493, 8.64], [3.593, 0.827, 5.554], [8.188, 3.775, 10.12], [1.525, 10.214, 14.518], [6.799, 6.197, 11.701], [1.544, 5.079, 7.508], [6.196, 0.616, 5.64], [9.762, 1.613, 12.1], [3.977, 3.459, 11.936], [10.214, 7.55, 10.217], [0.556, 6.672, 5.782], [9.248, 0.437, 9.908], [10.371, 3.963, 13.205], [10.387, 0.167, 5.907], [2.803, 8.039, 6.286], [2.924, 4.26, 7.278], [8.504, 1.074, 11.216], [10.269, 0.291, 7.518], [5.217, 2.967, 21.055], [8.653, 1.314, 21.552], [6.26, 4.749, 22.597], [10.362, 6.614, 18.982], [1.985, 6.496, 23.574], [5.23, 6.495, 21.137], [7.696, 3.238, 19.842], [1.837, 6.468, 19.834], [6.514, 9.762, 18.354], [3.235, 1.204, 17.589], [3.436, 1.217, 15.575], [8.386, 8.432, 18.054], [9.67, 1.247, 23.352], [1.963, 9.864, 17.776], [2.78, 9.982, 21.729], [6.258, 1.249, 22.604], [8.456, 2.997, 23.698], [3.314, 8.247, 23.535], [7.148, 6.502, 21.979], [3.222, 8.208, 19.77], [9.465, 0.76, 17.317], [1.985, 9.993, 23.578], [4.262, 8.226, 21.692], [7.148, 2.998, 21.979], [8.99, 1.246, 19.307], [8.454, 6.491, 23.694], [0.588, 4.679, 15.607], [7.737, 9.947, 20.023], [7.203, 1.254, 18.215], [10.323, 10.237, 19.648], [9.672, 4.747, 23.339], [10.248, 2.798, 19.432], [6.302, 3.238, 18.236], [3.31, 1.245, 23.525], [0.233, 2.989, 22.636], [5.747, 7.903, 18.366], [7.148, 9.999, 21.982], [8.658, 4.735, 21.628], [2.792, 6.512, 21.737], [8.454, 9.993, 23.705], [0.232, 6.495, 22.638], [0.232, 9.993, 22.647], [6.258, 8.249, 22.606], [0.945, 4.742, 24.412], [4.226, 4.75, 21.654], [4.204, 1.25, 21.684], [7.925, 1.398, 16.022], [9.307, 4.724, 19.674], [0.248, 6.09, 16.988], [2.737, 1.196, 19.838], [9.67, 8.247, 23.348], [7.236, 6.61, 17.844], [3.312, 4.749, 23.524], [10.529, 7.635, 15.954], [4.6, 10.244, 18.081], [0.815, 8.162, 20.545], [1.958, 2.77, 17.815], [3.18, 4.76, 19.837], [1.842, 3.161, 19.726], [5.212, 10.011, 21.055], [0.945, 1.247, 24.421], [9.364, 8.321, 19.783], [6.86, 3.002, 16.378], [8.877, 5.202, 17.642], [8.613, 8.243, 21.66], [1.984, 2.994, 23.572], [0.944, 8.242, 24.419], [7.907, 6.474, 19.948], [1.804, 9.806, 19.86], [2.129, 6.494, 17.754], [9.406, 2.592, 15.252], [2.764, 2.957, 21.711], [1.223, 9.835, 10.679], [6.809, 9.862, 16.344], [7.581, 4.786, 14.545], [0.042, 9.776, 16.103], [5.942, 5.145, 17.948], [10.386, 7.171, 13.164], [0.722, 4.818, 20.371], [3.611, 4.434, 15.949], [8.972, 10.115, 14.574], [6.606, 9.03, 13.913], [3.702, 8.242, 17.544], [1.343, 5.536, 10.336], [4.556, 2.52, 18.13], [3.953, 8.543, 13.08]]}, "run_times": ["melt and quench of 2 cells with the learned potential PET-MAD, 64 runs (158 atoms): 3,027 to 5,849 s each on 4 vCPUs (AMD EPYC).", "r²SCAN relaxation, 123 runs (158 atoms): 144 to 1,060 s each on 16 vCPUs (AMD EPYC, Intel Xeon).", "HSE06 single point, 4 runs (158 atoms): 428 to 952 s each on 16 vCPUs (AMD EPYC, Intel Xeon)."]}